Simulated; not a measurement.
{"formula": "C3H10Cl2N2Pt", "space_group": "Pbcm", "property": "Bader charges", "method": {"name": "r²SCAN+rVV10, with Bader's analysis of the density", "program": "our DFT code", "known_error": "In our tests on over 100 crystals, our DFT code's and VASP's mean charges of an element differed by 0.01 e in the median, and by about 0.3 e at most, in perchlorates, where our DFT code's match a calculation with all the electrons."}, "notes": ["Sites are numbered by element in the order of the structure's list, and are given only where an element's atoms differ by 0.05 e or more.", "A Bader charge is not an oxidation state: in a salt it's usually smaller, and in an alloy it also counts how the atoms share the space.", "Our own script averages the atoms' charges, and gives any maximum of the density on a bond between two like atoms of a non-metal or metalloid to those atoms.", "The values leave out spin–orbit coupling.", "The remaining notes are on the crystal's structure and ground state.", "In a crystal of molecules, the gap in r²SCAN+rVV10 was typically 35 to 45% narrower than by G₀W₀ in our tests."], "structure": {"cell": {"a": 8.152, "b": 7.018, "c": 12.69}, "sites": [["N", "8e", 0.1692, 0.0951, 0.1319], ["H", "4d", 0.3834, 0.2888, 0.25], ["H", "4d", 0.4574, 0.6187, 0.25], ["H", "8e", 0.128, 0.0197, 0.0683], ["H", "8e", 0.1639, 0.2368, 0.1119], ["H", "8e", 0.3514, 0.6097, 0.6538], ["H", "8e", 0.4141, 0.094, 0.082], ["Pt", "4d", 0.001, 0.0695, 0.25], ["C", "4d", 0.4094, 0.1356, 0.25], ["C", "8e", 0.3432, 0.0454, 0.1503], ["Cl", "8e", 0.194, 0.5583, 0.1149]], "relaxed_in": "r²SCAN+rVV10", "starting_structure": "a measured one from the Crystallography Open Database"}, "values": {"mean_charges_e": {"N": -1.06, "H": 0.2, "Pt": 0.64, "C": 0.21, "Cl": -0.58}, "charges_of_unlike_sites_e": {"H1": 0.03, "H2": 0.06, "H3": 0.43, "H4": 0.44, "H5": 0.06, "H6": 0.03, "C1": 0.01, "C2": 0.31}, "mean_basin_volumes_Å3": {"N": 11.1, "H": 5.2, "Pt": 20.7, "C": 8.0, "Cl": 30.1}}, "ground_state": {"method": "r²SCAN+rVV10", "program": "our DFT code", "energy_above_hull_meV_per_atom": 139, "magnetic_order": "none"}, "notes_on_the_results": {"notes": ["The remaining notes are on the crystal's structure and ground state.", "Its volume ends 8% smaller than in the measured structure from which it began. The calculation leaves out thermal and zero-point expansion."]}, "run_times": {"this_property": ["Our DFT code, r²SCAN+rVV10 single point with Bader charges (72 atoms, 72 k-points): 38 s on 16 vCPUs (Intel Xeon)."]}}